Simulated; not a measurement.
{"formula": "Mg3Pt2Au", "space_group": "P4/mmm", "property": "phonon-limited electrical resistivity", "method": {"name": "Harmonic phonons and their coupling to the electrons by linear response in r²SCAN, without spin–orbit coupling, and then the Boltzmann equation, whose result our own script scales to the converged plasma energy", "program": "dft", "known_error": "In our tests it gave 0.35 to 1.6 times the measured resistivities of 37 compounds, and typically 0.85 times."}, "notes": ["The mesh of phonons stands for a supercell 12 Å wide. The electrons' smearing of 0.4 eV, with which the phonons were calculated, can hide a weak charge-density wave. For the sums over the Fermi surface, the phonons and their coupling were interpolated onto a much denser mesh.", "The resistivity that is given without an axis is the inverse of the conductivity's mean over directions, the mean free path is a mean too, and the plasma energy a root mean square.", "Spin–orbit coupling is left out, which may matter with Pt and Au.", "In our tests on 20 superconductors, λ in r²SCAN was typically 1.5 times the value inferred from experiment."], "caution": "Some of these results are doubtful; see the notes after them.", "values": {"resistivity_300K_microohm_cm": 5.1, "resistivity_by_axis_300K_microohm_cm": {"a": 5.7, "c": 4.3}, "resistivity_rise_300K_percent_per_K": 0.35, "resistivity_77K_microohm_cm": 1.1, "resistivity_of_8nm_wire_along_best_of_three_axes_300K_microohm_cm": 16, "current_weighted_mean_free_path_300K_nm": 28, "drude_lifetime_300K_fs": 21, "electronic_thermal_conductivity_by_wiedemann_franz_300K_W_per_m_K": 140, "plasma_energy_eV": 6.7, "plasma_energy_by_axis_eV": {"a": 6.3, "c": 7.6}, "root_mean_square_fermi_speed_1e6_m_per_s": 1.08, "states_of_both_spins_at_fermi_level_per_eV_per_atom": 0.24, "electron_phonon_coupling_lambda": 0.22, "transport_electron_phonon_coupling": 0.22, "phonon_energy_below_which_half_of_the_transport_coupling_lies_meV": 8.3, "phonon_energy_below_which_half_of_the_resistivity_at_77K_lies_meV": 7.5}, "structure": {"cell": {"a": 3.036, "c": 10.49}, "sites": [["Mg", "1a", 0, 0, 0], ["Mg", "2g", 0, 0, 0.3213], ["Pt", "2h", 0.5, 0.5, 0.1622], ["Au", "1d", 0.5, 0.5, 0.5]], "relaxed_in": "r²SCAN", "starting_structure": "a calculated one from the Alexandria database"}, "ground_state": {"method": "r²SCAN", "program": "dft", "energy_above_hull_meV_per_atom": 9, "magnetic_order": "none"}, "notes_on_the_results": {"notes": ["In μΩ cm, the resistivity is 1207 times the transport coupling, λ_tr, over the square of the plasma energy in eV, times 0.97 for how fully 300 K excites the phonons, and times 0.90 for the rest: the current favours the states that scatter least, and the bands change within kT of the Fermi level. The rise with temperature and the value at 77 K are by Ziman's formula, which at 77 K lay 10 to 80% above the full Boltzmann equation in our tests.", "The wire is a square one along c, the best of three directions at right angles, whose walls scatter every electron diffusely. Wires in other directions may differ: in our two tests on cubic metals, they gave up to 7% more in NiAl, and about twice as much in ReO₃.", "The mean free path isn't scaled to the converged plasma energy, and its convergence with the mesh for the Fermi surface wasn't checked. With an eighth of the points on the mesh for the Fermi surface, the resistivity comes out within 1%, and the wire's differs by under 1%. The full mesh's density of states is within 3% of the converged one. The phonons' own mesh wasn't refined. At q = (0, 0, 0.5), q = (0.5, 0, 0.5) and q = (0.5, 0.5, 0.5) in the reciprocal axes of the cell that is given, where a distortion would double the primitive cell, the phonons are merely interpolated, so an instability there could be missed."]}, "run_times": {"this_property": ["r²SCAN single point, 2 runs (6 atoms): 7 s (128 k-points) and 15 s (864 k-points) on 4 vCPUs (Intel Xeon).", "r²SCAN relaxation (6 atoms, 392 k-points, 7 steps): 22 s on 4 vCPUs (Intel Xeon).", "r²SCAN relaxation (6 atoms, 864 k-points, 5 steps): 15 s on 16 vCPUs (Intel Xeon).", "r²SCAN DFPT electron–phonon coupling with its ground state, Boltzmann resistivity and Eliashberg equations (6 atoms, 432 k-points, 16-point q-mesh, 8,192-point fine k- and q-mesh): 20 min on 60 vCPUs (Intel Xeon).", "Together these used 20 vCPU-hours."]}}